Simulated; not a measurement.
{"formula": "MgPtO3", "space_group": "Cmcm", "property": "relaxed structure and formation energy", "method": {"name": "r²SCAN", "program": "our DFT code", "known_error": "On oxides and halides in our tests, it missed measured formation enthalpies by 0.07 eV per atom and volumes by 1% on average. Its competing phases and elements may have used any of our builds. Put on one zero, their energies agreed within 0.13 meV per atom in nine of ten, but about one magnetic run in fifty ended in another state."}, "notes": ["A learned potential took the relaxation's first steps, and DFT finished it. No distortion of lower symmetry was looked for, except any that an order of spins or orbitals brings, so the crystal may be unstable against one.", "The values with spin–orbit coupling rest on a further run, with no atom moved. All the others leave it out. In our tests on six compounds, our DFT code and VASP differed by 0.01 eV per atom on average in the coupling's effect on the formation energy.", "The hull is built from a list of measured and predicted phases of these elements, in the same method. Most of those were relaxed by a learned potential and then loosely by DFT, which in a few left the potential's cell as it was.", "In our tests the cohesive energies of 22 transition metals missed by 0.4 eV per atom on average, and a compound carries its elements' errors in proportion.", "A label such as O1 counts that element's sites, in the structure's order.", "The formation energy is relative to hcp Mg, fcc Pt and O₂ molecules.", "In our tests on compounds of Rh, Ir, Pd, Pt or Au with oxygen or a halogen, the gap in r²SCAN was typically 30 to 50% narrower than HSE06's, which may itself be too wide."], "structure": {"cell": {"a": 3.026, "b": 9.502, "c": 7.05}, "sites": [["Mg", "4c", 0, 0.2593, 0.25], ["Pt", "4a", 0, 0, 0], ["O", "4c", 0, 0.901, 0.25], ["O", "8f", 0, 0.3626, 0.5524]], "relaxed_in": "r²SCAN", "before_relaxation": {"source": "a guess, made by putting other elements into another crystal's structure, and relaxing or resizing it with learned potentials", "space_group": "Cmcm", "cell": {"a": 3.026, "b": 9.489, "c": 7.043}, "sites": [["Mg", "4c", 0, 0.2578, 0.25], ["Pt", "4a", 0, 0, 0], ["O", "4c", 0, 0.9011, 0.25], ["O", "8f", 0, 0.3617, 0.5526]]}}, "values": {"formation_energy_eV_per_atom": -1.514, "energy_above_hull_meV_per_atom": 80, "cohesive_energy_eV_per_atom": 4.7, "band_gap_eV": 2.0, "gap_is_direct": false, "least_direct_gap_eV": 2.28, "density_g_per_cm3": 8.76, "volume_Å3_per_atom": 10.14, "magnetic_order": "none", "formation_energy_with_spin_orbit_eV_per_atom": -1.53, "band_gap_with_spin_orbit_eV": 1.98, "least_direct_gap_with_spin_orbit_eV": 2.3, "dimensions_of_bonding": 3, "is_polar": false, "nearest_neighbours_Å": {"Pt–O": 2.0, "Mg–O": 2.03}, "neighbours": {"Mg": "8 O (2 at 2.03, 2 at 2.35 and 4 at 2.36 Å, the nearest two 97° apart)", "Pt": "6 O (2 at 2.00 and 4 at 2.03 Å) [PtO₆ octahedron, angles 82 to 98°]", "O1": "2 Pt at 2.00 Å and 2 Mg at 2.03 Å", "O2": "2 Pt at 2.03 Å (96° apart) and 3 Mg (1 at 2.35 and 2 at 2.36 Å)"}, "shortest_distances_of_other_pairs_Å": {"Mg–Mg": 3.03, "Pt–Pt": 3.03, "Mg–Pt": 3.03}, "lowest_mixture_of_other_formulas": [{"formula": "Mg2PtO4", "space_group": "C2", "share_of_atoms": 0.7, "formation_energy_eV_per_atom": -2.009, "structure_is_by_analogy": true}, {"formula": "PtO2", "space_group": "Pnnm", "share_of_atoms": 0.3, "formation_energy_eV_per_atom": -0.625, "structure_is_from": "the Materials Project"}], "energy_above_that_mixture_meV_per_atom": 80}, "notes_on_the_results": {"notes": ["Through its 8 O, Mg shares faces with 2 Mg, edges with 4 Mg and 6 Pt, and corners with 4 Pt. Through its 6 O, Pt shares edges with 6 Mg and 2 Pt, and corners with 4 Mg and 2 Pt (Pt–O–Pt 124°).", "Another structure of this formula, one from OQMD in space group R3c, lies 59 meV per atom below the crystal. That structure has a formation energy of −1.573 eV per atom and 10.5 Å³ per atom, and is listed with 10 atoms in its primitive cell. On its own mesh of k-points, that structure's gap is 1.6 eV in r²SCAN.", "The relaxed crystal is itself among the listed phases, one built by analogy with a form of CaPtO₃.", "No moments survive from a start with parallel spins.", "The band gap is indirect, from a point near k = (0.48, 0, 0) to a point near k = (0.28, 1, 0.09). The least direct gap lies at the zone-boundary point k = (0.5, 0.5, 0). Here k is in the reciprocal axes of the conventional cell."]}, "run_times": {"relaxation_and_ground_state": ["The learned potential PET-MAD, first guess at the structure, which DFT may not use (10 atoms): 16 s on 4 vCPUs (Intel Xeon).", "Our DFT code, r²SCAN single point, 3 runs (10 atoms): from 5 s (81 k-points) to 10 s (384 k-points) on 4 vCPUs (AMD EPYC), summing to 23 s.", "Our DFT code, r²SCAN relaxation (10 atoms, 96 k-points, 5 steps): 10 s on 4 vCPUs (AMD EPYC).", "Our DFT code, r²SCAN single point with band energies, 3 runs (10 atoms, 96 k-points): from 7 s (bands at 17 k-points) to 12 s (bands at 132 k-points) on 4 vCPUs (AMD EPYC), summing to 27 s.", "Our DFT code, r²SCAN+SOC single point with band energies (10 atoms, 81 k-points, bands at 13 k-points): 11 s on 4 vCPUs (AMD EPYC).", "Together these used 5.8 vCPU-minutes."]}}